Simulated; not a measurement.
{"formula": "Hg2GeSe4", "space_group": "I-4", "property": "relaxed structure and formation energy", "method": {"name": "r²SCAN+rVV10", "program": "dft", "known_error": "On compounds with a large volume per atom in our tests, it missed measured formation enthalpies by 0.06 eV per atom and volumes by 1.7% on average. Its competing phases and elements may have used any of our builds. Put on one zero, their energies agreed within 0.13 meV per atom in nine of ten, but about one magnetic run in fifty ended in another state."}, "notes": ["A learned potential took the relaxation's first steps, and DFT finished it. No distortion of lower symmetry was looked for, except any that an order of spins or orbitals brings, so the crystal may be unstable against one.", "The values with spin–orbit coupling rest on a further run, with no atom moved. All the others leave it out.", "The hull is built from a list of measured and predicted phases of these elements, in the same method. Most of those were relaxed by a learned potential and then loosely by DFT, which in a few left the potential's cell as it was.", "A label such as Hg1 counts that element's sites, in the structure's order.", "Without spin–orbit coupling, a narrow gap in r²SCAN+rVV10 of a compound of Sb, Te, Hg or Tl can be too wide as well as too narrow.", "With spin–orbit coupling a gap in r²SCAN+rVV10 is usually too narrow, so it needn't be nearer the real one than the gap without."], "values": {"formation_energy_eV_per_atom": -0.287, "energy_above_hull_meV_per_atom": 0, "cohesive_energy_eV_per_atom": 2.62, "band_gap_eV": 0.77, "gap_is_direct": true, "least_direct_gap_eV": 0.77, "density_g_per_cm3": 7.1, "volume_Å3_per_atom": 26.4, "magnetic_order": "none", "formation_energy_with_spin_orbit_eV_per_atom": -0.295, "band_gap_with_spin_orbit_eV": 0.66, "least_direct_gap_with_spin_orbit_eV": 0.66, "dimensions_of_bonding": 3, "is_polar": false, "nearest_neighbours_Å": {"Ge–Se": 2.38, "Hg–Se": 2.67}, "neighbours": {"Hg1": "4 Se at 2.69 Å [HgSe₄ tetrahedron]", "Hg2": "4 Se at 2.67 Å [HgSe₄ tetrahedron, angles 104 to 120°]", "Ge": "4 Se at 2.38 Å [GeSe₄ tetrahedron, angles 102 to 113°]", "Se": "1 Ge at 2.38 Å and 2 Hg at 2.67 and 2.69 Å"}, "lowest_mixture_of_other_formulas": [{"formula": "HgSe", "space_group": "P3_221", "share_of_atoms": 0.571, "formation_energy_eV_per_atom": -0.254, "structure_is_from": "the Materials Project"}, {"formula": "GeSe2", "space_group": "I-42d", "share_of_atoms": 0.429, "formation_energy_eV_per_atom": -0.301, "structure_is_from": "the Materials Project"}], "energy_above_that_mixture_meV_per_atom": -13}, "measured": ["Measured at an unlisted temperature: a = 5.679 Å and c = 11.258 Å (Parasyuk et al., Journal of Alloys and Compounds 351, 135, 2003; COD 1532042). The relaxed volume is 1.8% larger. In the measured cell, the relaxed fractional coordinates put every atom within 0.02 Å of its measured place.", "The measured optical gap is 1.17 eV, at an unstated temperature, by diffuse reflectance, taken here to be of the form with space group I-4 (Guo et al.).", "Measured: band gap 1.17 eV (low-temperature tetragonal).", "Measured: density 7.179 g/cm³ (tetragonal, low-temperature modification, calculated from X-ray cell).", "Measured: density 7.09 g/cm³ (tetragonal, low-temperature modification, direct experimental density, not X-ray).", "Measured: density 7.231 g/cm³ (low-temperature tetragonal, calculated from lattice parameters, X-ray).", "Measured: volume 25.87 Å³/atom (150 K, diffraction)."], "structure": {"cell": {"a": 5.723, "c": 11.285}, "sites": [["Hg", "2a", 0, 0, 0], ["Hg", "2c", 0, 0.5, 0.25], ["Ge", "2b", 0, 0, 0.5], ["Se", "8g", 0.1909, 0.2611, 0.632]], "relaxed_in": "r²SCAN+rVV10", "before_relaxation": {"source": "a measured one from the Crystallography Open Database", "space_group": "I-4", "cell": {"a": 5.679, "c": 11.258}, "sites": [["Hg", "2a", 0, 0, 0], ["Hg", "2c", 0, 0.5, 0.25], ["Ge", "2b", 0, 0, 0.5], ["Se", "8g", 0.1917, 0.263, 0.6314]]}}, "notes_on_the_results": {"notes": ["Through its 4 Se, each Hg shares corners with 4 Hg (Hg–Se–Hg 97°) and 4 Ge. Through its 4 Se, Ge shares corners with 8 Hg.", "The formation energy is relative to solid Hg, diamond Ge and trigonal Se.", "The HgSe in the mixture lies 24 meV per atom below its usual form, which is in space group F-43m (COD 9000047).", "An estimate puts this formula's other structure higher. It rests on a stored DFT result in the DFT code's r²SCAN, shifted by a fit to the scale of the DFT code's r²SCAN+rVV10. Only the shift depends on a structure that a learned potential relaxed. The nearest is in space group I-42m, and is estimated to lie about 15 meV per atom higher.", "The relaxed crystal is itself among the listed phases, one from the Materials Project, and the Materials Project or the COD lists a sample in its space group.", "No moments survive from a start with parallel spins.", "The band gap is direct, at Γ."]}, "run_times": {"relaxation_and_ground_state": ["r²SCAN+rVV10 single point, 4 runs (7 atoms): from 7 s (75 k-points) to 19 s (256 k-points) on 4 vCPUs (AMD EPYC), summing to 53 s.", "r²SCAN+rVV10 relaxation (7 atoms, 5×5×5 k-mesh, 5 steps): 11 s on 16 vCPUs (AMD EPYC).", "r²SCAN+rVV10 single point with band energies (7 atoms, 128 k-points, bands at 97 k-points): 8 s on 16 vCPUs (AMD EPYC).", "r²SCAN+rVV10 single point with band energies (7 atoms, 128 k-points, bands at 3 k-points): 10 s on 4 vCPUs (AMD EPYC).", "r²SCAN+rVV10+SOC single point with band energies, 2 runs (7 atoms, 75 k-points): 11 s (bands at 9 k-points) and 17 s (with a search for the band edges over many further k-points) on 16 vCPUs (AMD EPYC).", "Together these used 17 vCPU-minutes."]}}